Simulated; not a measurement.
{"formula": "Mg2HgSe3", "space_group": "Cc", "property": "point defect", "of": {"defect": "Li on Hg's site"}, "method": {"name": "DD-RSH-CAM supercell at one k-point, with the atoms held where r²SCAN+rVV10 left them after a search in PBEsol, and corrected for its size", "program": "VASP 6.6.1, with our DFT code for the band gap and the permittivities, and pydefect 0.10.1 for the correction", "known_error": "Four deep acceptors' levels were 0.4 to 1.2 eV deeper than measured."}, "notes": ["Charges from +1 to −1 were calculated, in a supercell of 48 atoms whose images lie 11.2 Å apart. There, at one mean-value k-point, away from Γ, VASP relaxed nine defect structures with PBEsol, and then, with r²SCAN+rVV10, the best at each charge that the defect held. A relaxation stops, often at its first step in the second functional, once it is predicted to gain under 4 meV more in the first or 8 meV in the second, and that gain is counted. One that runs out of steps may have up to 50 meV left. The size correction (after Kumagai and Oba) uses a static permittivity of 9.6 to 10.8 by axis.", "This Li has no valence electron left to give once the defect's charge is −1, so at +1 the further holes are on the host's atoms. Only the nearest neighbours are listed, so longer bonds may be left out.", "The remaining notes are on the crystal's structure and ground state.", "The gap in r²SCAN+rVV10 is typically 20 to 30% too narrow, by our tests."], "caution": "Some of these results are doubtful; see the notes after them.", "structure": {"cell": {"a": 7.337, "b": 12.709, "c": 7.361, "beta": 109.6}, "sites": [["Mg", "4a", 0, 0.0821, 0], ["Mg", "4a", 0.0043, 0.2491, 0.5003], ["Hg", "4a", 0.0036, 0.4137, -0.0001], ["Se", "4a", 0.3707, 0.0876, 0.116], ["Se", "4a", 0.3745, 0.2571, 0.6309], ["Se", "4a", 0.3896, 0.4161, 0.1309]], "relaxed_in": "r²SCAN+rVV10", "starting_structure": "a calculated one from the Alexandria database"}, "values": {"host_band_gap_eV": 2.83, "stable_charges": [1, -1], "further_charges_may_be_stable": true, "transition_levels": [{"charges": "+1/-1", "above_valence_band_eV": 0.55, "below_conduction_band_eV": 2.28}]}, "ground_state": {"method": "r²SCAN+rVV10", "program": "our DFT code", "energy_above_hull_meV_per_atom": 33, "magnetic_order": "none"}, "notes_on_the_results": {"notes": ["VASP then ran DD-RSH-CAM on three of the defect's structures and on the perfect cell, with the atoms held. Those are the states that were stable in r²SCAN or might become so, and the hybrid hasn't tested any other charge. The valence-band top is the perfect cell's highest level, moved by r²SCAN's step from its k-point to the true top, and the gap of 2.8 eV is DD-RSH-CAM's by our DFT code. These values leave out spin–orbit coupling, which narrows the ground state's gap by 0.10 eV. DD-RSH-CAM's share of exact exchange falls from 100% at short range to 18% at long range, which is the inverse of the crystal's electronic permittivity, and is half way between at 0.4 Å.", "As the Fermi level rises through the gap, the defect's charge goes from +1 to −1. (+1/−1) lies 0.55 eV above the valence-band top and 2.28 eV below the conduction-band bottom. It takes more than one electron at once, but there the charge 0 lies 0.03 eV higher, so near that a negative U isn't shown.", "Counting from the valence-band top, the study from r²SCAN+rVV10's energies, in HSE06's gap of 2.2 eV, has (0/−1) at 0.51 eV. That puts (0/−1) 1.68 eV below HSE06's conduction-band bottom. That study's energy at a charge of 0 isn't plain r²SCAN's, whose self-interaction tends to spread a carrier. The trapped hole's energy is taken from its orbital, as calculated in the same structure without that carrier.", "At a charge of −1, it has 4 Se at 2.56 Å, where Hg had 4 Se at 2.67 Å. At a charge of +1, it has 4 Se at 2.42 to 2.59 Å, where Hg had 4 Se at 2.67 Å, and lies 0.6 Å off the site, and 2 Se atoms have moved 1.0 to 1.1 Å off their sites, and two Se have formed a bond of 2.41 Å.", "With self-interaction taken out, the study in r²SCAN traps a hole 0.51 eV from the valence-band top, at a charge of 0. Methods can differ by half an eV or more on such a carrier, even on one structure.", "No starting structure put a second hole into the first one's distortion, so a state with two may lie lower than any here, which would deepen its level or add one."]}, "run_times": {"this_property": ["Our DFT code, r²SCAN DFPT permittivity and Born charges with their ground state (12 atoms, 60 k-points, further k-points of its own for the field's response): 81 s on 16 vCPUs (AMD EPYC).", "Our DFT code, RPA@r²SCAN dielectric matrix at one q-point with its ground state (12 atoms, 3 k-points, 1,349 empty bands, 150 eV screening cutoff): 56 s on 16 vCPUs (AMD EPYC).", "Our DFT code, DD-RSH-CAM single point (12 atoms, 3×3×3 k-mesh): 1.9 min on 16 vCPUs (AMD EPYC).", "Our DFT code, DD-RSH-CAM's screened stand-in single point with band energies (12 atoms, 3×3×3 k-mesh, bands at 2 k-points): 2.4 min on 16 vCPUs (AMD EPYC).", "Our DFT code, r²SCAN single point, 2 runs (12 atoms): 9 s (3×3×3 k-mesh) and 46 s (5×5×5 k-mesh) on 4 vCPUs.", "Our DFT code, r²SCAN single point with band energies, 2 runs (12 atoms, 3×3×3 k-mesh): 12 s (bands at 13 k-points) and 52 s (bands at 78 k-points) on 4 vCPUs.", "Our DFT code, HSE06 single point with band energies (12 atoms, 3×3×3 k-mesh, bands at 2 k-points): 83 s on 16 vCPUs (AMD EPYC).", "Our DFT code, r²SCAN single point with band energies (12 atoms, 4×4×4 k-mesh, bands at 4 k-points): 14 s on 4 vCPUs (AMD EPYC 9R45).", "Our DFT code, r²SCAN DFPT Γ-point phonons, permittivity and Born charges with their ground state (12 atoms, 60 k-points, further k-points of its own for the field's response): 4.9 min on 4 vCPUs (AMD EPYC 9R45).", "pydefect, finite-size charge corrections, 18 runs: 1 to 4 s each on 4 vCPUs, summing to 39 s.", "Its runs, timed or not, include those on the perfect crystal, and the semilocal search for the defect's structures."]}}